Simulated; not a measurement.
{"material": "amorphous SiO₂/largely crystalline HfO₂ with an oxide layer of 75% Zr and 25% Y", "family": "dipole layers between amorphous silica and largely crystalline hafnia", "design": {"dopant": "Y", "codopant": "Zr", "share": 75}, "added_cations_1e14_per_cm2": {"Y": 1.81, "Zr": 5.44}, "method": "Learned potentials made this structure. NEP89 quenched the two films, and PET-MAD relaxed them, and then, with every mass set to 25 u, melted the middle of the stack at 5000 K, held it at 3200 K for 4.5 ps, cooled it to 1400 K in 9 ps and then to 100 K, and relaxed it. r²SCAN at 500 eV (PAW, Γ point, dipole correction) then relaxed it for up to 12 steps, towards 0.12 eV/Å. Atoms tagged 0 stayed where the potentials put them, and those tagged 2 moved as one body. The undoped stacks' and crystalline oxides' values were calculated beforehand in the DFT code, with the same PAW files. A threshold shift is the vacuum step of a blank, which is the same stack with a layer of HfO₂, less this stack's.", "check_against_measurements": "This method missed its check: for six elements, differences between mean shifts were 0.32 V off, where 0.25 was allowed and predicting no change gives 0.44. That supports a large change's direction, and not its size. The other quantities are unchecked. Measured with Y alone, in other stacks: −0.14 V for 0.1 nm of its oxide, and −0.22 V for 0.7 nm (Zheng et al., IEEE Transactions on Electron Devices, 2022). No measured shift was compared for Zr.", "limits": "There is no silicon channel, gate metal or fixed charge, and the layer was put at the interface by hand. The potentials have no explicit long-range electrostatics. PET-MAD's energies favour large dipoles more than r²SCAN's do, so it probably exaggerates differences between layers. The slab's free faces can set its gap. The melt's height is fixed by an assumed volume for each oxide, which the added thickness mostly repeats.", "note": "This is one small glass. Its step scatters from glass to glass by 0.6 to 1.2 V, depending on the layer, so only the mean of many is a prediction. A state's shares are as the DFT code divides it among the atoms, and another division would give other shares.", "zero_of_the_shifts": "The blank only adds HfO₂ to HfO₂, which should shift nothing, yet its vacuum step lies 0.26 ± 0.05 V from that of the stack with no layer, for an unknown cause. So the zero of these shifts is unsure by about that much, and those from the blank were mostly more negative than the measured ones. This layer's mean shift is negative from the blank and positive from the stack with no layer, so the calculation doesn't show which way it moves a threshold.", "threshold_shift_of_all_cells_V": {"mean": -0.12, "standard_error": 0.061, "cells": 127, "mean_from_the_stack_with_no_layer": 0.141}, "r2SCAN": {"vacuum_step_hafnia_less_silica_eV": -1.81, "slab_gap_eV": 3.68, "highest_filled_state_shares": {"Si": 0.01, "O": 0.95, "Hf": 0.03, "Zr": 0.0, "Y": 0.01}, "lowest_empty_state_shares": {"Si": 0.0, "O": 0.39, "Hf": 0.6, "Zr": 0.01, "Y": 0.0}, "threshold_shift_V": -0.107, "largest_force_left_eV_per_angstrom": 0.108, "dopants": {"Y": {"effective_coordination_number": 5.66, "oxygen_bond_angstrom": 2.279, "share_of_its_oxygens_on_Si": 0.6, "share_of_its_oxygens_on_Hf": 0.4}, "Zr": {"effective_coordination_number": 5.01, "oxygen_bond_angstrom": 2.066, "share_of_its_oxygens_on_Si": 0.35, "share_of_its_oxygens_on_Hf": 0.48}}, "Si_O_Si_bridges": 42, "oxygens_on_one_Si": 12, "O_O_bonds": 0}, "structure_from_the_learned_potentials": {"cell_angstrom": [10.5, 10.5, 29.0], "elements": "Si Si O O Si O Si O O O O O Si O O O Si O O O O Si O O Si O O O O O Si O O O O O O Si O O Si O O O Si O O O O O O Si O Si O O O Si O Si Si O Si Si Si Si Si O Si O Si O O O O Hf O Hf O O Hf O O Hf Hf Hf O Hf Hf O Hf O O O O O O O O Hf Hf O O O Hf Hf O Hf O O O O O Hf O O Hf Hf O O O Hf O O O O O Hf O O O Hf Hf O O O O Hf Hf Hf O O O O O O O O Zr O Zr O O Y Zr O O Zr O O Y Zr O Zr O O O", "tags": "11101100101010010100111100111001100011101110011100100000011110100000011022212222111112112111122221212221221222112112221111211121112221221121212111111111111111111111111", "positions_angstrom": [[0.532, 8.013, 10.381], [0.536, 4.892, 11.301], [9.542, 7.905, 9.772], [8.092, 8.083, 7.68], [0.177, 2.703, 9.026], [4.814, 0.027, 13.495], [3.524, 4.917, 7.706], [3.116, 3.634, 6.761], [1.732, 8.468, 9.39], [4.098, 6.416, 5.214], [6.558, 1.766, 11.748], [0.769, 2.7, 5.785], [0.083, 0.493, 11.319], [2.774, 8.664, 6.184], [2.64, 6.227, 7.347], [7.788, 1.399, 9.546], [5.498, 5.743, 5.846], [0.064, 4.038, 9.97], [1.29, 6.825, 5.258], [4.812, 10.078, 5.778], [3.95, 6.048, 11.355], [5.813, 2.848, 10.796], [0.771, 6.544, 11.081], [3.147, 10.112, 10.902], [6.309, 0.128, 5.972], [5.06, 5.32, 7.353], [4.276, 8.076, 9.669], [4.467, 3.444, 11.458], [3.392, 4.559, 9.266], [6.863, 2.955, 7.415], [2.055, 2.389, 6.741], [5.339, 2.125, 9.397], [2.042, 4.317, 11.544], [10.346, 6.828, 7.599], [1.585, 2.335, 8.299], [8.13, 5.674, 8.693], [1.124, 0.969, 12.526], [7.671, 0.748, 11.076], [5.939, 1.963, 15.191], [6.619, 6.899, 5.79], [10.483, 4.497, 14.225], [0.124, 1.324, 9.94], [6.316, 6.653, 10.29], [3.594, 10.123, 8.213], [2.75, 7.057, 5.953], [5.314, 8.093, 12.161], [6.825, 4.049, 10.396], [7.398, 9.7, 11.108], [6.418, 1.572, 5.213], [9.166, 7.465, 5.358], [9.2, 9.179, 18.018], [3.431, 10.082, 6.607], [10.021, 4.987, 5.848], [7.791, 7.989, 6.073], [2.642, 0.963, 6.243], [6.151, 4.342, 5.239], [6.517, 0.387, 7.557], [3.466, 4.588, 10.883], [8.491, 6.001, 11.347], [3.178, 9.241, 9.521], [4.938, 0.73, 15.012], [9.66, 3.036, 7.768], [7.492, 5.501, 10.22], [9.029, 7.041, 8.519], [10.364, 6.546, 5.988], [6.956, 3.012, 5.782], [6.589, 1.735, 8.443], [8.534, 3.008, 5.386], [9.867, 3.431, 6.193], [10.229, 4.387, 12.602], [4.929, 7.232, 10.869], [7.341, 9.453, 5.52], [5.897, 7.436, 23.781], [8.289, 9.185, 21.774], [3.09, 0.435, 23.729], [7.602, 5.95, 15.49], [5.568, 2.186, 21.97], [9.706, 0.432, 22.259], [5.896, 0.436, 23.781], [3.04, 9.186, 21.772], [7.989, 9.436, 19.72], [1.746, 4.07, 19.76], [1.396, 4.191, 16.912], [3.028, 2.315, 19.553], [0.223, 3.866, 18.458], [7.041, 9.185, 23.359], [8.656, 1.995, 14.47], [7.884, 2.141, 19.635], [4.455, 7.435, 22.254], [6.006, 7.289, 16.215], [2.819, 9.098, 19.538], [9.273, 2.47, 17.941], [3.812, 2.772, 17.733], [5.568, 5.685, 21.969], [3.039, 2.186, 21.772], [0.648, 0.432, 23.785], [3.039, 5.688, 21.772], [6.954, 3.924, 19.88], [8.338, 3.936, 23.733], [8.266, 5.584, 19.713], [1.793, 5.682, 23.359], [5.897, 3.936, 23.783], [0.318, 9.184, 21.971], [7.311, 8.946, 14.301], [7.042, 5.684, 23.36], [1.792, 2.183, 23.359], [6.628, 6.046, 18.723], [7.042, 2.184, 23.36], [0.647, 3.933, 23.787], [3.088, 3.935, 23.727], [4.222, 7.424, 20.118], [1.136, 7.84, 16.603], [8.289, 2.186, 21.775], [7.561, 9.139, 16.288], [3.73, 8.732, 17.889], [3.089, 7.436, 23.73], [9.705, 7.433, 22.26], [4.456, 3.936, 22.255], [1.047, 9.59, 18.752], [9.461, 3.882, 20.166], [6.61, 2.274, 18.007], [2.99, 5.694, 19.675], [0.317, 5.683, 21.973], [0.827, 3.096, 14.607], [9.753, 5.671, 18.263], [9.132, 7.494, 20.072], [0.316, 2.184, 21.974], [5.628, 4.073, 18.299], [4.298, 3.912, 20.093], [8.766, 7.448, 16.168], [0.649, 7.433, 23.784], [1.794, 9.182, 23.358], [9.705, 3.933, 22.26], [6.868, 0.492, 20.074], [8.338, 7.436, 23.734], [8.338, 0.434, 23.732], [3.642, 0.44, 19.979], [5.226, 7.461, 18.059], [4.456, 0.437, 22.256], [0.035, 7.635, 18.206], [5.567, 9.186, 21.969], [9.422, 0.531, 19.921], [8.289, 5.687, 21.774], [6.789, 6.401, 13.813], [5.459, 9.962, 15.891], [8.396, 0.474, 16.585], [10.3, 9.523, 14.284], [4.145, 5.638, 18.038], [7.604, 2.461, 16.12], [6.743, 4.393, 16.546], [10.286, 1.087, 14.285], [0.342, 9.359, 11.328], [1.373, 1.91, 18.368], [7.617, 7.874, 12.236], [2.958, 10.362, 12.841], [6.71, 8.816, 18.307], [1.612, 7.136, 19.428], [2.157, 2.463, 16.355], [3.358, 1.251, 15.072], [0.677, 5.982, 14.348], [5.234, 8.236, 14.337], [10.236, 0.494, 17.882], [2.658, 8.68, 13.834], [0.895, 7.932, 14.721], [0.729, 0.946, 16.115], [9.128, 0.898, 11.934], [9.084, 4.57, 15.093]]}, "structure_after_r2SCAN": {"cell_angstrom": [10.5, 10.5, 29.0], "elements": "Si Si O O Si O Si O O O O O Si O O O Si O O O O Si O O Si O O O O O Si O O O O O O Si O O Si O O O Si O O O O O O Si O Si O O O Si O Si Si O Si Si Si Si Si O Si O Si O O O O Hf O Hf O O Hf O O Hf Hf Hf O Hf Hf O Hf O O O O O O O O Hf Hf O O O Hf Hf O Hf O O O O O Hf O O Hf Hf O O O Hf O O O O O Hf O O O Hf Hf O O O O Hf Hf Hf O O O O O O O O Zr O Zr O O Y Zr O O Zr O O Y Zr O Zr O O O", "tags": "11101100101010010100111100111001100011101110011100100000011110100000011022212222111112112111122221212221221222112112221111211121112221221121212111111111111111111111111", "positions_angstrom": [[0.48, 8.077, 10.353], [0.512, 4.957, 11.259], [9.494, 7.944, 9.763], [8.092, 8.083, 7.68], [0.18, 2.73, 9.008], [4.668, 0.271, 13.386], [3.524, 4.917, 7.706], [3.116, 3.634, 6.761], [1.627, 8.564, 9.328], [4.098, 6.416, 5.214], [6.532, 1.85, 11.73], [0.769, 2.7, 5.785], [0.013, 0.544, 11.279], [2.774, 8.664, 6.184], [2.64, 6.227, 7.347], [7.791, 1.465, 9.538], [5.498, 5.743, 5.846], [0.097, 4.08, 9.93], [1.29, 6.825, 5.258], [4.812, 10.078, 5.778], [3.998, 6.03, 11.37], [5.748, 2.891, 10.768], [0.752, 6.608, 11.035], [3.056, 10.169, 10.847], [6.309, 0.128, 5.972], [5.06, 5.32, 7.353], [4.117, 8.033, 9.628], [4.375, 3.406, 11.445], [3.361, 4.578, 9.27], [6.863, 2.955, 7.415], [2.055, 2.389, 6.741], [5.322, 2.122, 9.378], [2.007, 4.402, 11.581], [10.346, 6.828, 7.599], [1.585, 2.335, 8.299], [8.13, 5.674, 8.693], [1.011, 1.113, 12.465], [7.616, 0.824, 11.054], [5.731, 2.255, 15.014], [6.619, 6.899, 5.79], [10.244, 4.691, 14.125], [0.058, 1.348, 9.899], [6.268, 6.752, 10.195], [3.594, 10.123, 8.213], [2.75, 7.057, 5.953], [5.226, 8.221, 12.038], [6.692, 4.142, 10.374], [7.338, 9.784, 11.048], [6.418, 1.572, 5.213], [9.166, 7.465, 5.358], [8.855, 9.525, 17.856], [3.431, 10.082, 6.607], [10.021, 4.987, 5.848], [7.791, 7.989, 6.073], [2.642, 0.963, 6.243], [6.151, 4.342, 5.239], [6.517, 0.387, 7.557], [3.432, 4.605, 10.888], [8.383, 6.083, 11.335], [3.101, 9.267, 9.494], [4.746, 1.004, 14.891], [9.66, 3.036, 7.768], [7.415, 5.567, 10.192], [9.029, 7.041, 8.519], [10.364, 6.546, 5.988], [6.956, 3.012, 5.782], [6.589, 1.735, 8.443], [8.534, 3.008, 5.386], [9.867, 3.431, 6.193], [10.098, 4.492, 12.5], [4.871, 7.265, 10.812], [7.341, 9.453, 5.52], [5.485, 7.766, 23.601], [7.877, 9.515, 21.594], [2.678, 0.765, 23.549], [7.381, 6.23, 15.44], [5.156, 2.516, 21.79], [9.294, 0.762, 22.079], [5.484, 0.766, 23.602], [2.628, 9.517, 21.592], [7.651, 9.762, 19.552], [1.396, 4.395, 19.588], [1.094, 4.448, 16.748], [2.679, 2.639, 19.392], [-0.105, 4.175, 18.274], [6.629, 9.515, 23.179], [8.463, 2.274, 14.28], [7.54, 2.463, 19.442], [4.043, 7.766, 22.075], [5.748, 7.56, 16.071], [2.462, 9.402, 19.336], [8.949, 2.79, 17.747], [3.505, 3.07, 17.583], [5.156, 6.015, 21.789], [2.627, 2.517, 21.592], [0.236, 0.762, 23.605], [2.627, 6.019, 21.592], [6.586, 4.233, 19.699], [7.926, 4.267, 23.553], [7.911, 5.895, 19.535], [1.381, 6.013, 23.18], [5.485, 4.267, 23.603], [-0.094, 9.514, 21.792], [7.168, 9.158, 14.204], [6.63, 6.015, 23.18], [1.38, 2.513, 23.179], [6.287, 6.352, 18.54], [6.63, 2.515, 23.18], [0.235, 4.264, 23.607], [2.676, 4.265, 23.548], [3.858, 7.743, 19.93], [0.877, 8.058, 16.444], [7.877, 2.517, 21.595], [7.305, 9.448, 16.177], [3.417, 9.083, 17.708], [2.677, 7.766, 23.551], [9.293, 7.763, 22.08], [4.044, 4.267, 22.075], [0.698, 9.882, 18.55], [9.092, 4.188, 19.984], [6.311, 2.592, 17.798], [2.636, 6.018, 19.478], [-0.095, 6.014, 21.793], [0.597, 3.297, 14.498], [9.405, 5.953, 18.094], [8.765, 7.808, 19.892], [-0.096, 2.514, 21.794], [5.292, 4.366, 18.111], [3.94, 4.244, 19.918], [8.529, 7.707, 16.195], [0.237, 7.763, 23.604], [1.382, 9.512, 23.178], [9.293, 4.263, 22.08], [6.523, 0.818, 19.865], [7.926, 7.766, 23.554], [7.926, 0.764, 23.552], [3.263, 0.756, 19.82], [4.888, 7.774, 17.878], [4.044, 0.767, 22.076], [-0.354, 7.93, 17.958], [5.155, 9.516, 21.789], [9.078, 0.865, 19.757], [7.877, 6.018, 21.594], [6.637, 6.617, 13.733], [5.29, 10.244, 15.769], [8.158, 0.789, 16.372], [10.15, 9.695, 14.158], [3.806, 5.955, 17.842], [7.397, 2.791, 15.924], [6.464, 4.689, 16.39], [10.045, 1.281, 14.142], [0.285, 9.414, 11.324], [1.042, 2.215, 18.226], [7.534, 7.975, 12.169], [2.827, 10.556, 12.753], [6.382, 9.101, 18.167], [1.258, 7.429, 19.193], [1.882, 2.712, 16.198], [3.158, 1.476, 14.961], [0.417, 6.188, 14.213], [5.068, 8.477, 14.18], [9.929, 0.812, 17.722], [2.576, 8.86, 13.748], [0.779, 8.136, 14.557], [0.482, 1.174, 15.981], [9.066, 0.959, 11.916], [8.842, 4.785, 15.0]]}, "run_times": ["melt and quench of 2 cells with the learned potential PET-MAD, 64 runs (167 atoms): 2,131 to 6,857 s each on 4 vCPUs (AMD EPYC, Intel Xeon).", "r²SCAN relaxation, 127 runs (167 atoms): 118 to 1,053 s each on 16 vCPUs (AMD EPYC, Intel Xeon).", "HSE06 single point, 4 runs (167 atoms): 379 to 1,100 s each on 16 vCPUs (AMD EPYC)."]}